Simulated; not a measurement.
{"formula": "CeAg3Br8", "space_group": "R-3m", "property": "Bader charges", "method": {"name": "r²SCAN+rVV10, with Bader's analysis of the density", "program": "our DFT code", "known_error": "In our tests on over 100 crystals, our DFT code's and VASP's mean charges of an element differed by 0.01 e in the median, and by about 0.3 e at most, in perchlorates, where our DFT code's match a calculation with all the electrons."}, "notes": ["Sites are numbered by element in the order of the structure's list, and are given only where an element's atoms differ by 0.05 e or more.", "A Bader charge is not an oxidation state: in a salt it's usually smaller, and in an alloy it also counts how the atoms share the space.", "Our own script averages the atoms' charges, and gives any maximum of the density on a bond between two like atoms of a non-metal or metalloid to those atoms.", "Electrons between the atoms, as in an electride, count as an atom's unless the density has a maximum there.", "The remaining notes are on the crystal's structure and ground state.", "r²SCAN leaves the 4f electron of trivalent Ce at the Fermi level, which can make an insulator a metal. A partly filled 4f shell has several states in r²SCAN, and a calculation can end in one that is up to 0.1 eV per atom above the lowest.", "Without a U, r²SCAN+rVV10 can turn an insulating oxide or halide with moments into a metal.", "r²SCAN+rVV10 can give a metal moments that are too large, or that the real one lacks, and can choose the wrong order."], "values": {"mean_charges_e": {"Ag": 0.58, "Ce": 2.04, "Br": -0.47}, "charges_of_unlike_sites_e": {"Br1": -0.39, "Br2": -0.5}, "mean_basin_volumes_Å3": {"Ag": 18.8, "Ce": 18.7, "Br": 33.8}}, "structure": {"cell": {"a": 7.982, "c": 18.849}, "sites": [["Ag", "9d", 0.5, 0, 0.5], ["Ce", "3b", 0, 0, 0.5], ["Br", "6c", 0, 0, 0.24], ["Br", "18h", 0.1621, 0.8379, 0.5895]], "relaxed_in": "r²SCAN+rVV10", "starting_structure": "a calculated one from the Alexandria database"}, "ground_state": {"method": "r²SCAN+rVV10", "program": "our DFT code", "energy_above_hull_meV_per_atom": 22, "magnetic_order": "ferromagnetic", "kind_of_order_is_decided_in_this_method": false}, "notes_on_the_results": {"notes": ["The remaining notes are on the crystal's structure and ground state.", "The crystal's relaxation began in space group C2/m with 12 atoms in the primitive cell, and ended within 0.03 Å of the higher symmetry of space group R-3m.", "The ground state's Fermi level lies about 0.1 eV below a gap of about 0.4 eV, with 1 hole between them for every 12 atoms."]}, "run_times": {"this_property": ["Our DFT code, r²SCAN+rVV10 single point with Bader charges (12 atoms, 294 k-points, spin-polarised): 49 s on 16 vCPUs (AMD EPYC)."]}}